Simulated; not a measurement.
{"formula": "CsSbSe2", "space_group": "P2_1/c", "property": "relaxed structure and ground state", "method": {"name": "MS2", "program": "VASP 6.6.1", "in_general": "The crystal is relaxed with density functional theory in VASP, a plane-wave PAW code, using MS2, a meta-GGA functional, with spin. DFT starts from a learned potential's guess (PET-MAD or PET-OMat) where that lies near the starting structure, and from the starting structure too where the guess goes far. A few collinear magnetic orders are tried wherever a moment survives, and the relaxation keeps the starting symmetry unless such an order lowers it. All this is at 0 K, for perfectly ordered crystals, without zero-point energy, spin–orbit coupling, a Hubbard U or long-range dispersion forces. VASP gives the energies, forces and stresses, and our own optimiser moves the atoms and the cell, with the stress corrected for the finite cutoff. In our tests, runs on one structure settled in states up to 0.17 eV per atom apart, and volumes were up to 8% too small."}, "values": {"volume_Å3_per_atom": 36.5, "density_g_per_cm3": 4.69, "formation_energy_eV_per_atom": -0.759, "band_gap_eV": 1.48, "least_direct_gap_eV": 1.7, "magnetic_order": "none"}, "structure": {"cell": {"a": 7.706, "b": 10.383, "c": 7.481, "beta": 102.62}, "sites": [["Cs", "4e", 0.1584, 0.5585, 0.2862], ["Sb", "4e", 0.4162, 0.169, 0.3705], ["Se", "4e", 0.1834, 0.2475, 0.5479], ["Se", "4e", 0.3299, 0.5657, 0.7959]], "relaxed_in": "MS2", "starting_structure": "a measured one from the Crystallography Open Database", "before_relaxation": {"space_group": "P2_1/c", "cell": {"a": 15.47, "b": 10.161, "c": 7.422, "beta": 102.07}, "sites": [["Cs", "4e", 0.1638, 0.061, 0.2057], ["Cs", "4e", 0.3268, 0.5705, 0.2808], ["Sb", "4e", 0.0443, 0.6689, 0.1373], ["Sb", "4e", 0.4498, 0.1643, 0.3532], ["Se", "4e", 0.0854, 0.0627, 0.7108], ["Se", "4e", 0.1523, 0.7426, 0.9416], ["Se", "4e", 0.3315, 0.2482, 0.0303], ["Se", "4e", 0.4061, 0.5771, 0.8084]]}}, "measured": ["Measured at an unlisted temperature: a = 15.470 Å, b = 10.161 Å, c = 7.422 Å and β = 102.07° (Doklady Akademii Nauk SSSR 252, 872, 1980; COD 1540205). The relaxed volume is 2.4% larger. The relaxed crystal is more symmetric than the measured one: its cell's shape differs by strains of up to 1.5%, and its atoms are displaced by up to 0.21 Å. The measured crystal has twice as many atoms in its primitive cell."], "notes_on_the_results": {"notes": ["Relaxed CsSbSe₂: space group P2_1/c, 16 atoms in the primitive cell, 36.50 Å³ per atom, 4.69 g/cm³", "The crystal began in space group P2_1/c with 32 atoms in the primitive cell, and ended within 0.03 Å of this higher symmetry.", "Neighbours: Cs has 9 Se at 3.67 to 4.32 Å and 1 Sb at 3.89 Å. Sb has 4 Se at 2.56 to 3.01 Å [SbSe₄, with angles of 86 to 177°]. Se1 has 2 Sb at 2.59 and 2.81 Å (99° apart) and 4 Cs (1 at 3.67, 1 at 3.74 and 2 at 3.76 Å). Se2 has 2 Sb at 2.56 and 3.01 Å (94° apart) and 5 Cs at 3.75 to 4.32 Å.", "DFT ends in this structure both from the starting structure and from a learned potential's guess.", "Formation energy: −0.759 eV per atom, from bcc Cs (space group Im-3m), rhombohedral Sb (space group R-3m) and trigonal Se (space group P3_121).", "Magnetism: no moments survive from a start with parallel spins.", "Band gap (MS2): 1.48 eV, indirect, from a point near k = (0, 0, 0.36) to the zone-boundary point k = (0.5, 0, 0). The least direct gap is 1.70 eV, at the zone-boundary point k = (0.5, 0, 0). Here k is in the reciprocal axes of the conventional cell."]}, "run_times": {"this_calculation": ["The learned potential PET-MAD, first guess at the structure, which DFT may not use (32 atoms): 12 s on 4 vCPUs (AMD EPYC).", "VASP, MS2 single point, 2 runs (32 atoms, 4 k-points, spin-polarised, light settings): 8.3 to 8.4 min each on 16 vCPUs (AMD EPYC).", "VASP, MS2 single point (16 atoms, 8 k-points, spin-polarised, light settings): 8.1 min on 4 vCPUs (AMD EPYC).", "The learned potential PET-OMat, finite-difference Hessian to precondition DFT's relaxation, 6 runs: from 10 s (16 atoms) to 23 s (32 atoms) on 4 vCPUs, summing to 83 s.", "VASP, MS2 relaxation, 5 runs: from 11 min (16 atoms, 8 k-points, 7 steps) to 79 min (32 atoms, 4 k-points, 20 steps) on 16 vCPUs (AMD EPYC), summing to 2.6 h.", "VASP, MS2 relaxation (32 atoms, 24 k-points, 4 steps): 32 min on 32 vCPUs (Intel Xeon).", "VASP, MS2 single point with band energies (16 atoms, 16 k-points, bands at 99 k-points): 15 min on 16 vCPUs (AMD EPYC).", "Together these used 67 vCPU-hours."]}}